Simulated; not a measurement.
{"formula": "C8H16BaN4O9S2", "space_group": "P-1", "property": "electric field gradients and quadrupole couplings", "method": {"name": "r²SCAN+rVV10", "program": "dft", "known_error": "In our tests on 74 crystals, 83 quadrupole couplings of various elements lay typically 10% from the measured ones, and within 25% four times in five, though small ones can be far off."}, "notes": ["The gradients are for atoms at rest. Vzz is the tensor's principal value of largest size. A coupling is the size of eQVzz/h, for the isotope's tabulated quadrupole moment Q (Stone, IAEA, INDC(NDS)-0833, 2021). A site's number counts its element's sites in the structure's order.", "Our tests had no ²H, and no ¹⁴N in a molecule. Where water or a CH₃, NH₃ or NH₄ group turns, a measured coupling is an average, and can be far smaller.", "The remaining notes are on the crystal's structure and ground state.", "The gap in r²SCAN+rVV10 is typically 20 to 30% too narrow, by our tests."], "caution": "Some of these results are doubtful; see the notes after them.", "values": {"sites": {"Ba": {"Vzz_1e21_V_per_m2": -4.28, "asymmetry": 0.75, "isotope": "137Ba", "quadrupole_coupling_size_MHz": 24.4, "highest_NQR_line_MHz": 13.3}, "C1": {"Vzz_1e21_V_per_m2": -3.09, "asymmetry": 0.76}, "C2": {"Vzz_1e21_V_per_m2": -3.1, "asymmetry": 0.66}, "C3": {"Vzz_1e21_V_per_m2": 2.29, "asymmetry": 0.87}, "C4": {"Vzz_1e21_V_per_m2": 2.44, "asymmetry": 0.7}, "C5": {"Vzz_1e21_V_per_m2": -0.41, "asymmetry": 0.74}, "C6": {"Vzz_1e21_V_per_m2": 0.24, "asymmetry": 0.73}, "C7": {"Vzz_1e21_V_per_m2": -3.09, "asymmetry": 0.82}, "C8": {"Vzz_1e21_V_per_m2": -3.12, "asymmetry": 0.75}, "O1": {"Vzz_1e21_V_per_m2": -13.7, "asymmetry": 0.83, "isotope": "17O", "quadrupole_coupling_size_MHz": 8.51, "highest_NQR_line_MHz": 2.31}, "O2": {"Vzz_1e21_V_per_m2": -12.7, "asymmetry": 0.94, "isotope": "17O", "quadrupole_coupling_size_MHz": 7.85, "highest_NQR_line_MHz": 2.1}, "O3": {"Vzz_1e21_V_per_m2": 12.1, "asymmetry": 0.96, "isotope": "17O", "quadrupole_coupling_size_MHz": 7.46, "highest_NQR_line_MHz": 1.99}, "O4": {"Vzz_1e21_V_per_m2": -12.2, "asymmetry": 0.93, "isotope": "17O", "quadrupole_coupling_size_MHz": 7.57, "highest_NQR_line_MHz": 2.03}, "O5": {"Vzz_1e21_V_per_m2": -14.4, "asymmetry": 0.77, "isotope": "17O", "quadrupole_coupling_size_MHz": 8.94, "highest_NQR_line_MHz": 2.46}, "O6": {"Vzz_1e21_V_per_m2": -13.8, "asymmetry": 0.74, "isotope": "17O", "quadrupole_coupling_size_MHz": 8.53, "highest_NQR_line_MHz": 2.36}, "O7": {"Vzz_1e21_V_per_m2": -13.4, "asymmetry": 0.84, "isotope": "17O", "quadrupole_coupling_size_MHz": 8.31, "highest_NQR_line_MHz": 2.25}, "O8": {"Vzz_1e21_V_per_m2": -11.9, "asymmetry": 0.95, "isotope": "17O", "quadrupole_coupling_size_MHz": 7.4, "highest_NQR_line_MHz": 1.97}, "O9": {"Vzz_1e21_V_per_m2": 12.1, "asymmetry": 0.9, "isotope": "17O", "quadrupole_coupling_size_MHz": 7.46, "highest_NQR_line_MHz": 2.01}, "N1": {"Vzz_1e21_V_per_m2": -6.15, "asymmetry": 0.36, "Vzz_axis": "at 86° to the line to its nearest atom, an H", "isotope": "14N", "quadrupole_coupling_size_MHz": 3.04, "highest_NQR_line_MHz": 2.56}, "N2": {"Vzz_1e21_V_per_m2": -5.34, "asymmetry": 0.62, "Vzz_axis": "at 87° to the line to its nearest atom, an H", "isotope": "14N", "quadrupole_coupling_size_MHz": 2.64, "highest_NQR_line_MHz": 2.39}, "N3": {"Vzz_1e21_V_per_m2": -5.55, "asymmetry": 0.62, "Vzz_axis": "at 89° to the line to its nearest atom, an H", "isotope": "14N", "quadrupole_coupling_size_MHz": 2.74, "highest_NQR_line_MHz": 2.48}, "N4": {"Vzz_1e21_V_per_m2": -5.09, "asymmetry": 0.77, "Vzz_axis": "at 89° to the line to its nearest atom, an H", "isotope": "14N", "quadrupole_coupling_size_MHz": 2.51, "highest_NQR_line_MHz": 2.37}, "H1": {"Vzz_1e21_V_per_m2": 3.86, "asymmetry": 0.11, "isotope": "2H", "quadrupole_coupling_size_MHz": 0.267, "highest_NQR_line_MHz": 0.208}, "H2": {"Vzz_1e21_V_per_m2": 3.92, "asymmetry": 0.1, "isotope": "2H", "quadrupole_coupling_size_MHz": 0.271, "highest_NQR_line_MHz": 0.21}, "H3": {"Vzz_1e21_V_per_m2": 3.5, "asymmetry": 0.12, "isotope": "2H", "quadrupole_coupling_size_MHz": 0.242, "highest_NQR_line_MHz": 0.189}, "H4": {"Vzz_1e21_V_per_m2": 2.51, "asymmetry": 0.2, "isotope": "2H", "quadrupole_coupling_size_MHz": 0.173, "highest_NQR_line_MHz": 0.138}, "H5": {"Vzz_1e21_V_per_m2": 3.0, "asymmetry": 0.18, "isotope": "2H", "quadrupole_coupling_size_MHz": 0.207, "highest_NQR_line_MHz": 0.165}, "H6": {"Vzz_1e21_V_per_m2": 3.36, "asymmetry": 0.13, "isotope": "2H", "quadrupole_coupling_size_MHz": 0.232, "highest_NQR_line_MHz": 0.182}, "H7": {"Vzz_1e21_V_per_m2": 3.7, "asymmetry": 0.13, "isotope": "2H", "quadrupole_coupling_size_MHz": 0.255, "highest_NQR_line_MHz": 0.2}, "H8": {"Vzz_1e21_V_per_m2": 2.9, "asymmetry": 0.12, "isotope": "2H", "quadrupole_coupling_size_MHz": 0.2, "highest_NQR_line_MHz": 0.156}, "H9": {"Vzz_1e21_V_per_m2": 4.11, "asymmetry": 0.11, "isotope": "2H", "quadrupole_coupling_size_MHz": 0.284, "highest_NQR_line_MHz": 0.221}, "H10": {"Vzz_1e21_V_per_m2": 3.0, "asymmetry": 0.12, "isotope": "2H", "quadrupole_coupling_size_MHz": 0.207, "highest_NQR_line_MHz": 0.161}, "H11": {"Vzz_1e21_V_per_m2": 2.69, "asymmetry": 0.22, "isotope": "2H", "quadrupole_coupling_size_MHz": 0.186, "highest_NQR_line_MHz": 0.15}, "H12": {"Vzz_1e21_V_per_m2": 3.51, "asymmetry": 0.12, "isotope": "2H", "quadrupole_coupling_size_MHz": 0.242, "highest_NQR_line_MHz": 0.189}, "H13": {"Vzz_1e21_V_per_m2": 2.32, "asymmetry": 0.24, "isotope": "2H", "quadrupole_coupling_size_MHz": 0.161, "highest_NQR_line_MHz": 0.13}, "H14": {"Vzz_1e21_V_per_m2": 3.12, "asymmetry": 0.13, "isotope": "2H", "quadrupole_coupling_size_MHz": 0.216, "highest_NQR_line_MHz": 0.169}, "H15": {"Vzz_1e21_V_per_m2": 3.55, "asymmetry": 0.13, "isotope": "2H", "quadrupole_coupling_size_MHz": 0.245, "highest_NQR_line_MHz": 0.192}, "H16": {"Vzz_1e21_V_per_m2": 3.74, "asymmetry": 0.13, "isotope": "2H", "quadrupole_coupling_size_MHz": 0.258, "highest_NQR_line_MHz": 0.202}, "S1": {"Vzz_1e21_V_per_m2": 20.8, "asymmetry": 0.62, "isotope": "33S", "quadrupole_coupling_size_MHz": 34.9, "highest_NQR_line_MHz": 18.5}, "S2": {"Vzz_1e21_V_per_m2": 21.4, "asymmetry": 0.52, "isotope": "33S", "quadrupole_coupling_size_MHz": 35.9, "highest_NQR_line_MHz": 18.7}}}, "structure": {"cell": {"a": 8.973, "b": 9.438, "c": 10.09, "alpha": 102.54, "beta": 98.87, "gamma": 104.69}, "sites": [["Ba", "2i", 0.1981, 0.006, 0.1336], ["C", "2i", 0.1773, 0.7171, 0.3359], ["C", "2i", 0.1994, 0.0485, 0.7829], ["C", "2i", 0.219, 0.6231, 0.5398], ["C", "2i", 0.229, 0.118, 0.5672], ["C", "2i", 0.2915, 0.6579, 0.2868], ["C", "2i", 0.3305, -0.0043, 0.7817], ["C", "2i", 0.3686, 0.5796, 0.3619], ["C", "2i", 0.4118, 0.0032, 0.6751], ["O", "2i", 0.0459, 0.2421, 0.107], ["O", "2i", 0.1384, 0.4627, 0.9617], ["O", "2i", 0.0947, 0.7832, 0.2716], ["O", "2i", 0.1173, 0.0497, 0.8735], ["O", "2i", 0.308, 0.7775, 0.0131], ["O", "2i", 0.3884, 0.3853, 0.8734], ["O", "2i", 0.4302, 0.2554, 0.0979], ["O", "2i", 0.4683, 0.0414, 0.3348], ["O", "2i", 0.471, 0.5179, 0.3238], ["N", "2i", 0.1496, 0.7006, 0.464], ["N", "2i", 0.1577, 0.1134, 0.6756], ["N", "2i", 0.3301, 0.5688, 0.488], ["N", "2i", 0.3544, 0.0641, 0.5704], ["H", "2i", 0.0065, 0.7216, 0.8208], ["H", "2i", 0.0519, 0.4013, 0.8834], ["H", "2i", 0.0901, 0.3302, 0.0734], ["H", "2i", 0.0587, 0.1505, 0.6768], ["H", "2i", 0.0569, 0.7327, 0.4956], ["H", "2i", 0.2332, 0.4485, 0.9304], ["H", "2i", 0.2298, 0.6774, 0.9829], ["H", "2i", 0.3195, 0.6722, 0.1896], ["H", "2i", 0.3088, 0.3039, 0.8027], ["H", "2i", 0.3662, 0.9424, 0.8604], ["H", "2i", 0.391, 0.5177, 0.5484], ["H", "2i", 0.4121, 0.3039, 0.0229], ["H", "2i", 0.4078, 0.0625, 0.4857], ["H", "2i", 0.4544, 0.4325, 0.8153], ["H", "2i", 0.3911, 0.7658, -0.0368], ["H", "2i", 0.4566, 0.3367, 0.1837], ["S", "2i", 0.1708, 0.5944, 0.6876], ["S", "2i", 0.1664, 0.194, 0.4405]], "relaxed_in": "r²SCAN+rVV10", "starting_structure": "a measured one from the Crystallography Open Database"}, "ground_state": {"method": "r²SCAN+rVV10", "program": "dft", "energy_above_hull_meV_per_atom": 99, "magnetic_order": "none"}, "notes_on_the_results": {"notes": ["By Löwdin's projections, N1's p orbital along the axis of Vzz holds 1.54 electrons, and the two across it 1.24 each on average; N2's p orbital along the axis of Vzz holds 1.53 electrons, and the two across it 1.25 each on average; N3's p orbital along the axis of Vzz holds 1.52 electrons, and the two across it 1.25 each on average. These counts move charge from anions to cations, so they compare only between sites with like neighbours, and to about 0.03 electron. In our tests such counts followed large changes of a gradient, but not always those of about 10%.", "Where the asymmetry is near 1, Vzz's sign and axis say little.", "The remaining notes are on the crystal's structure and ground state.", "The crystal's relaxation moved far from the starting structure.", "Its volume ends 6% smaller than in the measured structure from which it began. The calculation leaves out thermal and zero-point expansion."]}, "run_times": {"this_property": ["r²SCAN+rVV10 single point with electric field gradients (80 atoms, 60 k-points): 42 s on 16 vCPUs (AMD EPYC).", "r²SCAN+rVV10 single point (80 atoms, 60 k-points): 69 s on 16 vCPUs (AMD EPYC).", "Together these used 30 vCPU-minutes."]}}